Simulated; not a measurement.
{"material": "amorphous Ge₁₆Ag₁₃Te₄₂Se₂₉", "nominal_atomic_percent": {"Ag": 13.0, "Ge": 16.0, "Se": 29.0, "Te": 42.0}, "how_its_cells_were_made": "The learned potential PET-MAD-S 1.6 cooled 6 melts of about 100 atoms (starting temperature 900 to 1000 K) at 7.1 to 8 K/ps, under 1 GPa and with its pressure corrected to DFT's, to 45% of their starting temperature, and then to 300 K in a few ps. VASP, in r²SCAN+rVV10 without spin, then relaxed each glass's atoms and volume at 0 K. The melts were cooled under a load, which was chosen to bring six trial glasses near their measured densities. So fast a quench leaves more disorder than a real glass has, and the composition may really crystallise or unmix.", "cell": "Number 3 of 6. One cell's values scatter about the glass's.", "atoms_in_the_cell": {"Ag": 12, "Ge": 16, "Se": 28, "Te": 41}, "structure": {"method": "A learned potential's quench, last relaxed in r²SCAN+rVV10 by our DFT code.", "cubic_cell_side_angstrom": 14.2, "positions_angstrom": {"Ag": [[11.88, 11.54, 1.05], [3.59, 10.2, 2.66], [9.77, 5.03, 8.0], [13.97, 4.0, 11.14], [1.51, 7.61, 0.16], [7.89, 10.87, 6.32], [3.29, 13.83, 5.18], [11.83, 0.99, 2.43], [9.99, 5.42, 2.77], [7.48, 1.36, 12.06], [4.54, 12.65, 11.95], [10.69, 11.58, 7.22]], "Ge": [[8.86, 13.8, 1.71], [10.09, 7.71, 14.1], [3.3, 1.88, 10.67], [12.37, 8.17, 2.48], [12.97, 3.39, 5.53], [14.01, 3.96, 0.17], [2.42, 2.87, 4.87], [6.5, 5.43, 5.39], [11.4, 10.17, 10.41], [12.91, 13.32, 9.68], [7.7, 4.82, 13.62], [8.19, 8.05, 6.56], [13.67, 0.12, 13.19], [4.37, 3.58, 7.71], [3.43, 5.86, 3.31], [1.01, 7.81, 10.43]], "Se": [[12.05, 3.88, 12.94], [13.29, 2.66, 7.75], [13.93, 0.94, 10.93], [1.99, 6.8, 8.48], [8.86, 5.88, 5.42], [2.81, 4.15, 1.76], [0.02, 13.5, 7.65], [2.88, 1.63, 6.81], [5.81, 6.13, 3.21], [9.95, 8.13, 2.24], [11.44, 13.42, 13.23], [13.99, 1.58, 0.88], [1.26, 6.26, 12.17], [10.55, 13.2, 9.34], [0.22, 12.62, 1.97], [13.48, 11.4, 10.94], [12.77, 7.97, 10.17], [5.41, 4.49, 13.14], [2.72, 5.16, 5.48], [6.24, 3.16, 5.97], [6.24, 1.6, 0.1], [0.27, 2.27, 4.07], [2.68, 1.96, 12.96], [2.06, 3.63, 9.81], [7.84, 7.21, 13.6], [3.87, 2.47, 3.02], [8.62, 3.76, 1.27], [10.56, 12.74, 2.93]], "Te": [[7.74, 13.75, 5.54], [7.56, 9.84, 11.83], [5.58, 12.79, 3.87], [12.6, 13.04, 5.72], [10.5, 0.76, 6.58], [4.94, 6.63, 11.61], [10.12, 1.29, 0.07], [9.74, 1.81, 10.51], [7.34, 12.59, 12.23], [12.33, 6.63, 13.29], [5.13, 13.51, 7.94], [10.68, 2.59, 4.43], [1.95, 7.92, 2.84], [3.01, 13.51, 9.83], [5.65, 7.15, 7.2], [12.51, 4.9, 8.68], [3.23, 10.61, 6.84], [1.39, 8.52, 6.67], [10.15, 10.15, 13.12], [8.53, 2.53, 8.05], [7.25, 11.94, 8.76], [11.82, 8.89, 7.64], [7.05, 12.08, 0.8], [12.84, 5.54, 2.69], [12.97, 9.93, 4.3], [5.31, 10.12, 4.98], [4.11, 0.2, 14.14], [4.89, 9.46, 10.08], [4.16, 10.53, 14.19], [12.9, 5.97, 5.66], [1.22, 12.4, 13.81], [13.33, 9.25, 0.26], [9.47, 7.71, 8.93], [4.33, 7.78, 14.15], [7.45, 1.21, 3.26], [10.17, 9.63, 5.21], [1.74, 11.86, 3.95], [5.72, 2.38, 9.88], [2.28, 10.06, 10.79], [7.24, 5.6, 9.57], [9.19, 4.55, 11.39]]}}, "density": {"method": "The volume that VASP's r²SCAN+rVV10 gave after the learned potential's quench.", "known_error": "It was about 4% under the measured density in 32 chalcogenide glasses and films.", "g_per_cm3": 5.74}, "thermal_conductivity": {"method": "Calculated by the harmonic theory of Allen and Feldman, in r²SCAN+rVV10 without spin, by our plane-wave PAW DFT code. That relaxed the cell's atoms again at its volume, to 0.003 eV/Å, and found its force constants by perturbation theory, at 420 eV and Γ. They were interpolated to 4×4×4 wavevectors. The long-ranged forces of the Born charges are left out in this cell, where the filled and empty levels at that k-point, which may be a defect's, lie within 0.5 eV, and the levels there are smeared by 0.05 eV. A mode's diffusivity sums its couplings to the others by the heat flux, and we gave that sum's delta function a Gaussian's standard deviation of 0.32 meV, which is four spacings of the lower half of the modes. The modes have Bose–Einstein statistics, and the structure is frozen at every temperature. Anharmonicity, the long free paths of sound waves, any electrons' heat and a film's interfaces are left out.", "known_error": "It usually reads low, and it failed its check on changes. For about 35 chalcogenide glasses and films at room temperature, it gave a median of about 0.75 of the measured value, and 0.6 to 1.15 for eight in ten. Most bulk selenides read about 0.7, as did Ge₂Sb₂Te₅, the best-measured film, while one laboratory's films and two Te-rich glasses mostly read high. It followed the changes among bulk Ge–Ga–Se glasses, but among like tellurides it did worse than assuming none. Other temperatures are unchecked, and many such glasses soften or crystallise below 600 K.", "at_300_k_w_per_m_k": 0.158, "along_x_y_and_z_at_300_k_w_per_m_k": [0.161, 0.154, 0.158], "by_temperature_w_per_m_k": {"100 K": 0.148, "150 K": 0.154, "200 K": 0.156, "250 K": 0.157, "300 K": 0.158, "400 K": 0.159, "500 K": 0.159, "600 K": 0.159}}, "run_times": ["r²SCAN+rVV10 relaxation, perturbation theory and Allen–Feldman sums in our DFT code (97 atoms): 3,417 s on 16 vCPUs (AMD EPYC)."]}